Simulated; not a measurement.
{"material": "amorphous SiO₂/largely crystalline HfO₂ with an oxide layer of 75% Li and 25% Pb", "family": "dipole layers between amorphous silica and largely crystalline hafnia", "design": {"dopant": "Li", "codopant": "Pb", "share": 25}, "added_cations_1e14_per_cm2": {"Li": 5.44, "Pb": 1.81}, "method": "Learned potentials made this structure. NEP89 quenched the two films, and PET-MAD relaxed them, and then, with every mass set to 25 u, melted the middle of the stack at 5000 K, held it at 3200 K for 4.5 ps, cooled it to 1400 K in 9 ps and then to 100 K, and relaxed it. r²SCAN at 500 eV (PAW, Γ point, dipole correction) then relaxed it for up to 12 steps, towards 0.12 eV/Å. Atoms tagged 0 stayed where the potentials put them, and those tagged 2 moved as one body. The undoped stacks' and crystalline oxides' values were calculated beforehand in the DFT code, with the same PAW files. A threshold shift is the vacuum step of a blank, which is the same stack with a layer of HfO₂, less this stack's.", "check_against_measurements": "This method missed its check: for six elements, differences between mean shifts were 0.32 V off, where 0.25 was allowed and predicting no change gives 0.44. That supports a large change's direction, and not its size. The other quantities are unchecked. No measured shift was compared for Li. No measured shift was compared for Pb.", "limits": "There is no silicon channel, gate metal or fixed charge, and the layer was put at the interface by hand. The potentials have no explicit long-range electrostatics. PET-MAD's energies favour large dipoles more than r²SCAN's do, so it probably exaggerates differences between layers. The slab's free faces can set its gap. The melt's height is fixed by an assumed volume for each oxide, which the added thickness mostly repeats.", "note": "This is one small glass. Its step scatters from glass to glass by 0.6 to 1.2 V, depending on the layer, so only the mean of many is a prediction. A state's shares are as the DFT code divides it among the atoms, and another division would give other shares.", "zero_of_the_shifts": "The blank only adds HfO₂ to HfO₂, which should shift nothing, yet its vacuum step lies 0.26 ± 0.05 V from that of the stack with no layer, for an unknown cause. So the zero of these shifts is unsure by about that much, and those from the blank were mostly more negative than the measured ones.", "threshold_shift_of_all_cells_V": {"mean": -0.996, "standard_error": 0.079, "cells": 126, "mean_from_the_stack_with_no_layer": -0.726}, "r2SCAN": {"vacuum_step_hafnia_less_silica_eV": -0.272, "slab_gap_eV": 3.873, "highest_filled_state_shares": {"O": 0.95, "Si": 0.0, "Hf": 0.05, "Li": 0.0, "Pb": 0.0}, "lowest_empty_state_shares": {"O": 0.38, "Si": 0.03, "Hf": 0.01, "Li": 0.03, "Pb": 0.55}, "threshold_shift_V": -1.582, "largest_force_left_eV_per_angstrom": 0.105, "dopants": {"Li": {"effective_coordination_number": 3.01, "oxygen_bond_angstrom": 1.947, "share_of_its_oxygens_on_Si": 0.56, "share_of_its_oxygens_on_Hf": 0.62}, "Pb": {"effective_coordination_number": 3.32, "oxygen_bond_angstrom": 2.436, "share_of_its_oxygens_on_Si": 0.86, "share_of_its_oxygens_on_Hf": 0.43}}, "Si_O_Si_bridges": 42, "oxygens_on_one_Si": 12, "O_O_bonds": 0}, "structure_from_the_learned_potentials": {"cell_angstrom": [10.5, 10.5, 28.0], "elements": "O O O O O O O O O O Si O O Si O Si O Si Si Si O O Si O Si Si O O O O O O O O O Si Si Si Si O O O O Si Si Si Si O O O O O O Si O Si Si Si O Si Si O O O Si O O O O O O O Hf O O Hf O O O Hf Hf O Hf O Hf Hf Hf Hf O Hf O O Hf O O O Hf Hf Hf O O O O O O O O O O O O Hf Hf O Hf Hf O O O Hf O O Hf O O O O O Hf O O O O O O Hf O O Hf O O O O Hf Li Li Pb Pb O Li O O Li O Li O Li", "tags": "0000001010011001100101110011100000010111111100110101001010111010101111111112112222111122112121221122222111122212112212111111212121221221221122221111111111111", "positions_angstrom": [[5.554, 1.892, 6.243], [6.562, 4.452, 5.735], [10.26, 9.547, 7.681], [0.335, 1.472, 8.799], [4.855, 10.169, 7.608], [3.696, 0.195, 5.267], [7.682, 2.71, 11.488], [0.95, 10.071, 5.354], [0.338, 6.164, 13.007], [6.982, 8.707, 7.709], [5.445, 3.518, 6.538], [3.365, 3.942, 17.869], [4.536, 0.646, 11.575], [2.313, 3.588, 6.171], [0.058, 5.784, 7.946], [3.724, 6.968, 9.709], [2.816, 5.423, 12.16], [0.138, 5.9, 6.332], [1.889, 1.726, 8.403], [3.687, 6.103, 15.573], [4.656, 7.613, 8.513], [2.128, 6.99, 9.234], [1.67, 5.283, 13.303], [8.018, 3.383, 9.093], [2.177, 0.62, 5.727], [10.296, 10.442, 9.009], [6.351, 1.369, 9.875], [2.0, 0.908, 12.116], [9.957, 1.467, 12.071], [8.821, 9.131, 5.65], [3.919, 3.954, 6.08], [5.776, 3.847, 8.127], [0.394, 7.495, 5.982], [2.238, 0.575, 7.336], [6.264, 9.827, 5.467], [5.981, 0.187, 10.943], [7.304, 8.705, 6.095], [3.233, 1.478, 11.173], [0.846, 5.982, 9.376], [8.347, 3.48, 15.366], [8.757, 0.629, 9.497], [6.78, 5.197, 10.455], [4.07, 7.628, 11.112], [2.94, 4.542, 10.805], [7.601, 5.665, 6.178], [6.919, 4.729, 8.931], [0.473, 0.241, 11.887], [4.642, 7.376, 15.218], [7.612, 5.646, 7.8], [3.974, 5.317, 9.834], [9.173, 5.46, 5.731], [0.426, 9.93, 10.423], [2.057, 3.175, 7.719], [10.387, 9.056, 6.138], [0.025, 9.573, 12.953], [5.102, 0.3, 6.124], [7.403, 4.337, 11.764], [5.566, 8.991, 8.473], [1.448, 4.57, 10.08], [0.153, 9.676, 14.639], [7.853, 1.975, 9.894], [7.103, 7.134, 5.64], [6.389, 4.662, 12.945], [1.957, 2.213, 5.305], [9.604, 6.324, 11.926], [1.336, 4.87, 5.821], [5.841, 9.372, 10.007], [8.985, 4.773, 11.942], [3.429, 3.088, 11.36], [10.268, 6.548, 10.44], [2.857, 1.37, 9.623], [8.435, 7.328, 12.257], [2.037, 2.199, 14.607], [2.917, 1.544, 16.911], [5.089, 6.943, 18.88], [1.314, 7.272, 21.2], [6.249, 4.14, 17.524], [8.277, 7.153, 19.075], [8.313, 5.907, 22.676], [10.064, 4.607, 22.305], [4.816, 2.023, 21.204], [4.816, 5.904, 22.673], [10.074, 6.055, 18.66], [8.533, 9.829, 18.272], [1.549, 3.088, 17.692], [4.94, 8.174, 17.264], [6.562, 9.856, 22.302], [6.566, 4.611, 22.303], [10.024, 2.125, 17.348], [6.494, 0.393, 18.484], [6.562, 8.384, 20.911], [0.897, 4.639, 18.599], [1.313, 2.022, 21.205], [1.253, 7.231, 19.054], [1.312, 8.712, 22.726], [8.311, 0.654, 22.68], [4.643, 2.923, 16.808], [10.046, 0.628, 18.646], [10.061, 9.858, 22.304], [3.064, 3.133, 20.919], [10.064, 3.134, 20.917], [8.31, 8.713, 22.723], [4.817, 3.464, 22.73], [6.477, 9.422, 16.872], [3.034, 6.629, 16.992], [8.152, 1.745, 19.074], [4.653, 4.791, 15.559], [4.81, 0.654, 22.675], [10.064, 8.383, 20.913], [3.063, 8.385, 20.913], [3.984, 2.449, 14.766], [8.313, 7.272, 21.198], [6.763, 5.789, 18.577], [1.162, 8.623, 15.26], [4.812, 7.272, 21.199], [3.065, 4.607, 22.306], [1.414, 1.667, 19.151], [1.314, 5.903, 22.674], [3.242, 9.251, 17.119], [8.085, 2.999, 17.247], [1.239, 3.692, 13.287], [1.215, 3.481, 15.777], [1.535, 8.127, 17.173], [4.776, 1.696, 18.872], [8.314, 3.464, 22.73], [10.045, 7.282, 17.009], [10.061, 5.855, 20.718], [4.893, 9.668, 18.84], [8.314, 2.021, 21.205], [6.923, 6.852, 16.818], [1.313, 3.461, 22.733], [3.056, 0.606, 20.719], [6.492, 1.678, 16.891], [3.064, 5.856, 20.719], [10.059, 0.605, 20.72], [3.139, 0.29, 18.529], [4.813, 8.712, 22.726], [6.561, 0.606, 20.719], [8.308, 8.426, 16.878], [8.589, 4.685, 18.273], [1.31, 0.653, 22.678], [6.565, 5.856, 20.716], [6.566, 3.134, 20.916], [3.062, 9.859, 22.304], [8.51, 9.108, 12.205], [2.822, 5.594, 18.774], [5.668, 7.235, 12.62], [8.136, 1.439, 13.64], [1.046, 9.862, 18.152], [10.39, 3.299, 11.868], [0.712, 0.706, 14.78], [7.035, 10.371, 12.117], [6.564, 5.229, 15.668], [9.145, 9.445, 15.273], [10.069, 4.014, 15.03], [2.388, 5.828, 14.623], [4.898, 3.848, 13.846]]}, "structure_after_r2SCAN": {"cell_angstrom": [10.5, 10.5, 28.0], "elements": "O O O O O O O O O O Si O O Si O Si O Si Si Si O O Si O Si Si O O O O O O O O O Si Si Si Si O O O O Si Si Si Si O O O O O O Si O Si Si Si O Si Si O O O Si O O O O O O O Hf O O Hf O O O Hf Hf O Hf O Hf Hf Hf Hf O Hf O O Hf O O O Hf Hf Hf O O O O O O O O O O O O Hf Hf O Hf Hf O O O Hf O O Hf O O O O O Hf O O O O O O Hf O O Hf O O O O Hf Li Li Pb Pb O Li O O Li O Li O Li", "tags": "0000001010011001100101110011100000010111111100110101001010111010101111111112112222111122112121221122222111122212112212111111212121221221221122221111111111111", "positions_angstrom": [[5.554, 1.892, 6.243], [6.562, 4.452, 5.735], [10.26, 9.547, 7.681], [0.335, 1.472, 8.799], [4.855, 10.169, 7.608], [3.696, 0.195, 5.267], [7.647, 2.725, 11.457], [0.95, 10.071, 5.354], [0.365, 6.151, 12.896], [6.982, 8.707, 7.709], [5.445, 3.518, 6.538], [3.219, 4.011, 17.459], [4.545, 0.659, 11.55], [2.313, 3.588, 6.171], [0.058, 5.784, 7.946], [3.665, 7.025, 9.682], [2.915, 5.432, 12.141], [0.138, 5.9, 6.332], [1.889, 1.726, 8.403], [3.679, 6.135, 15.304], [4.656, 7.613, 8.513], [2.088, 7.03, 9.168], [1.668, 5.238, 13.179], [8.024, 3.38, 9.069], [2.177, 0.62, 5.727], [10.296, 10.442, 9.009], [6.36, 1.361, 9.83], [2.014, 0.946, 12.108], [9.984, 1.53, 11.903], [8.821, 9.131, 5.65], [3.919, 3.954, 6.08], [5.776, 3.847, 8.127], [0.394, 7.495, 5.982], [2.238, 0.575, 7.336], [6.264, 9.827, 5.467], [5.987, 0.201, 10.918], [7.304, 8.705, 6.095], [3.253, 1.503, 11.151], [0.83, 6.016, 9.364], [8.208, 3.623, 15.053], [8.759, 0.621, 9.486], [6.764, 5.198, 10.443], [3.899, 7.734, 11.077], [2.966, 4.574, 10.764], [7.601, 5.665, 6.178], [6.919, 4.729, 8.931], [0.474, 0.285, 11.792], [4.495, 7.445, 14.759], [7.612, 5.646, 7.8], [3.964, 5.384, 9.79], [9.173, 5.46, 5.731], [0.515, 9.935, 10.358], [2.057, 3.175, 7.719], [10.387, 9.056, 6.138], [-0.07, 9.592, 12.767], [5.102, 0.3, 6.124], [7.398, 4.354, 11.746], [5.566, 8.991, 8.473], [1.451, 4.621, 10.083], [0.058, 9.66, 14.434], [7.859, 1.979, 9.888], [7.103, 7.134, 5.64], [6.408, 4.684, 12.94], [1.957, 2.213, 5.305], [9.592, 6.34, 11.881], [1.336, 4.87, 5.821], [5.833, 9.367, 10.008], [8.983, 4.781, 11.887], [3.493, 3.114, 11.258], [10.218, 6.58, 10.383], [2.852, 1.349, 9.614], [8.452, 7.331, 12.287], [1.981, 2.142, 14.39], [2.743, 1.611, 16.498], [5.007, 7.048, 18.577], [1.21, 7.35, 20.83], [6.113, 4.106, 17.375], [8.174, 7.256, 18.674], [8.21, 5.984, 22.306], [9.96, 4.685, 21.935], [4.713, 2.101, 20.833], [4.713, 5.982, 22.302], [9.971, 6.12, 18.303], [8.406, 9.902, 17.978], [1.403, 3.16, 17.324], [4.83, 8.265, 16.975], [6.458, 9.934, 21.932], [6.463, 4.688, 21.933], [9.884, 2.179, 17.003], [6.412, 0.451, 18.109], [6.459, 8.461, 20.54], [0.791, 4.71, 18.242], [1.209, 2.099, 20.834], [1.162, 7.286, 18.697], [1.209, 8.79, 22.355], [8.208, 0.732, 22.309], [4.56, 2.996, 16.485], [9.938, 0.678, 18.287], [9.958, 9.936, 21.933], [2.961, 3.211, 20.548], [9.96, 3.211, 20.547], [8.207, 8.791, 22.352], [4.714, 3.541, 22.359], [6.392, 9.476, 16.551], [3.114, 6.756, 16.722], [8.04, 1.824, 18.716], [4.692, 4.87, 15.28], [4.707, 0.732, 22.305], [9.96, 8.461, 20.543], [2.96, 8.462, 20.543], [3.917, 2.534, 14.454], [8.21, 7.349, 20.828], [6.635, 5.846, 18.204], [1.098, 8.579, 14.938], [4.709, 7.35, 20.828], [2.961, 4.685, 21.935], [1.307, 1.729, 18.774], [1.211, 5.98, 22.303], [3.138, 9.356, 16.757], [7.973, 3.077, 16.95], [1.257, 3.666, 12.997], [1.021, 3.472, 15.417], [1.469, 8.173, 16.857], [4.639, 1.762, 18.442], [8.211, 3.542, 22.359], [9.969, 7.326, 16.662], [9.958, 5.932, 20.347], [4.781, 9.75, 18.489], [8.21, 2.099, 20.834], [6.766, 6.912, 16.474], [1.21, 3.539, 22.362], [2.953, 0.683, 20.348], [6.432, 1.722, 16.505], [2.96, 5.934, 20.348], [9.956, 0.683, 20.349], [3.022, 0.383, 18.154], [4.71, 8.79, 22.356], [6.457, 0.684, 20.348], [8.191, 8.414, 16.651], [8.479, 4.781, 17.906], [1.207, 0.731, 22.307], [6.462, 5.933, 20.345], [6.463, 3.212, 20.545], [2.959, 9.937, 21.933], [8.481, 9.106, 12.217], [2.712, 5.621, 18.437], [5.513, 7.466, 12.594], [8.171, 1.453, 13.601], [0.92, 9.907, 17.778], [10.423, 3.344, 11.635], [0.603, 0.684, 14.596], [7.032, 10.386, 12.088], [6.744, 5.028, 14.834], [9.051, 9.461, 15.049], [9.943, 4.125, 14.654], [2.285, 5.736, 14.562], [4.741, 3.938, 13.52]]}, "run_times": ["melt and quench of 2 cells with the learned potential PET-MAD, 64 runs (157 atoms): 3,296 to 5,521 s each on 4 vCPUs (AMD EPYC, Intel Xeon).", "r²SCAN relaxation, 126 runs (157 atoms): 100 to 691 s each on 16 vCPUs (AMD EPYC, Intel Xeon).", "HSE06 single point, 4 runs (157 atoms): 333 to 671 s each on 16 vCPUs (AMD EPYC, Intel Xeon)."]}